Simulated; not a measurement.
{"formula": "C28H22N4", "space_group": "P-1", "property": "band gap", "method": {"name": "HSE06, without phonons or spin–orbit coupling, but for the values that name the coupling", "program": "dft", "known_error": ""}, "notes": ["Coordinates of k are in the reciprocal axes of the conventional cell."], "values": {"band_gap_eV": 2.59, "gap_type": "indirect, but nearly direct", "valence_top_at": "zone-boundary point k = (0.5, 0, 0.5)", "conduction_bottom_at": "zone-boundary point k = (0.5, 0.5, 0)", "least_direct_gap_eV": 2.61, "least_direct_gap_at": "zone-boundary point k = (0.5, 0.5, 0)", "band_gap_with_spin_orbit_eV": 2.59}, "structure": {"cell": {"a": 7.032, "b": 7.546, "c": 9.62, "alpha": 85.52, "beta": 75.86, "gamma": 75.34}, "sites": [["C", "2i", 0.0021, 0.4548, 0.2631], ["C", "2i", 0.037, 0.6248, 0.2698], ["C", "2i", 0.0796, 0.2082, 0.7871], ["C", "2i", 0.1105, 0.298, 0.3244], ["C", "2i", 0.1324, 0.2124, 0.9176], ["C", "2i", 0.1472, 0.0439, 0.7119], ["C", "2i", 0.242, 0.056, 0.9741], ["C", "2i", 0.259, 0.8894, 0.768], ["C", "2i", 0.2528, 0.3128, 0.3952], ["C", "2i", 0.2941, 0.4839, 0.4024], ["C", "2i", 0.3046, 0.8912, 0.9013], ["C", "2i", 0.3939, 0.7358, 0.416], ["C", "2i", 0.4127, 0.7187, 0.964], ["C", "2i", 0.43, 0.5502, 0.4584], ["H", "2i", 0.0815, 0.338, 0.978], ["H", "2i", 0.1185, 0.5541, 0.7856], ["H", "2i", 0.0806, 0.1657, 0.3168], ["H", "2i", 0.1103, 0.0374, 0.6098], ["H", "2i", 0.275, 0.06, 0.0781], ["H", "2i", 0.3089, 0.7631, 0.7084], ["H", "2i", 0.3351, 0.1933, 0.4434], ["H", "2i", 0.334, 0.6101, 0.9672], ["H", "2i", 0.4231, 0.7391, 0.0726], ["H", "2i", 0.4344, 0.331, 0.1016], ["H", "2i", 0.47, 0.8374, 0.4323], ["N", "2i", 0.1861, 0.6346, 0.3367], ["N", "2i", 0.2479, 0.7882, 0.3445]], "relaxed_in": "r²SCAN+rVV10", "starting_structure": "a measured one from the Crystallography Open Database"}, "ground_state": {"method": "r²SCAN+rVV10", "program": "dft", "energy_above_hull_meV_per_atom": 195, "band_gap_eV": 2.01, "magnetic_order": "none"}, "notes_on_the_results": {"notes": ["Spin–orbit coupling doesn't change the gap in r²SCAN on this structure, and so is taken not to change HSE06's.", "The remaining notes are on the crystal's structure and ground state.", "Its volume ends 6% smaller than in the measured structure from which it began. The calculation leaves out thermal and zero-point expansion."]}, "run_times": {"this_property": ["HSE06 single point with band energies (54 atoms, 24 k-points, bands at 4 k-points): 28 s on 32 vCPUs (AMD EPYC).", "r²SCAN single point, 2 runs (54 atoms): 8 s (24 k-points) and 17 s (90 k-points) on 16 vCPUs (AMD EPYC).", "r²SCAN single point with band energies, 2 runs (54 atoms, 24 k-points): 9 s (bands at 29 k-points) and 19 s (bands at 93 k-points) on 16 vCPUs (AMD EPYC).", "r²SCAN+SOC single point with band energies (54 atoms, 24 k-points, with a search for the band edges over many further k-points): 23 s on 16 vCPUs (AMD EPYC).", "Together these used 35 vCPU-minutes.", "Of these, the runs added for a study of the band edges with spin–orbit coupling (methods run: r²SCAN, r²SCAN+SOC) used 20 vCPU-minutes.", "A calculation may also rest on runs that weren't added for it."]}}